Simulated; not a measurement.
{"formula": "Sr3CdO4", "space_group": "Cmmm", "property": "effective masses", "method": {"name": "r²SCAN without spin–orbit coupling or phonons, as the bare bands' conductivity masses, averaged over each edge's carriers at 300 K", "program": "The DFT code and BoltzTraP2 26.3.1", "known_error": "In our tests against HSE06 with spin–orbit coupling, r²SCAN's mean masses were 8% off for the electrons of 12 semiconductors and 13% off for the holes of nine, which were mostly too light."}, "notes": ["A carrier's mass is the harmonic mean over directions.", "The distance to the next band is the least at one k-point, among the states within 0.1 eV of the edge.", "Coordinates of k are in the reciprocal axes of the conventional cell.", "The remaining notes are on the crystal's structure and ground state.", "The gap in r²SCAN is typically 20 to 30% too narrow, by our tests."], "caution": "The crystal's structure or ground state is in some doubt; see the notes after the results.", "structure": {"cell": {"a": 7.091, "b": 10.095, "c": 3.584}, "sites": [["Sr", "2a", 0, 0, 0], ["Sr", "4f", 0.25, 0.25, 0.5], ["Cd", "2b", 0.5, 0, 0], ["O", "4h", 0.2579, 0, 0.5], ["O", "4i", 0, 0.2512, 0]], "relaxed_in": "r²SCAN", "starting_structure": "a calculated one from the Alexandria database"}, "values": {"electron_mass_mₑ": 0.34, "electron_density_of_states_mass_mₑ": 0.33, "effective_density_of_conduction_states_at_300_K_per_cm3": 4.8e+18, "conduction_bottom_at": "Γ", "distance_to_the_next_conduction_band_eV": 1.63, "hole_mass_mₑ": 1.5, "hole_masses_by_direction_mₑ": {"along b": 0.76, "along c": 3.0, "along a": 3.2}, "hole_density_of_states_mass_mₑ": 5.5, "effective_density_of_valence_states_at_300_K_per_cm3": 3.2e+20, "valence_top_at": "zone-boundary point k = (0.5, 0.5, 0.5)", "distance_to_the_next_valence_band_eV": 0.0}, "ground_state": {"method": "r²SCAN", "program": "dft", "energy_above_hull_meV_per_atom": 30, "magnetic_order": "none"}, "notes_on_the_results": {"notes": ["The remaining notes are on the crystal's structure and ground state.", "Learned potentials relaxed some other structures of this formula and put them higher, and DFT didn't calculate them, so one may still be lower."]}, "run_times": {"this_property": ["r²SCAN single point with band energies, 2 runs (8 atoms, 80 k-points): 10 s (bands at 109 k-points) and 11 s (bands at 74 k-points) on 4 vCPUs (Intel Xeon).", "r²SCAN single point with band energies, 4 runs (8 atoms, 80 k-points): from 6 s to 14 s (both of those: bands at 320 k-points) on 16 vCPUs (Intel Xeon), summing to 35 s.", "BoltzTraP2, band interpolation and Boltzmann transport (8 atoms, 6 bands, 692 irreducible k-points): 28 s on 4 vCPUs (AMD EPYC).", "Together these used 13 vCPU-minutes."]}}